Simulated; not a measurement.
{"formula": "CoVO3", "space_group": "P-1", "property": "electronic permittivity and Born charges", "method": {"name": "HSE06 perturbation theory, with the ions held, on the structure from r²SCAN+U (U = 2.3 eV on Co and 1 eV on V), in its magnetic order", "program": "dft", "known_error": "In our tests of HSE06 on 15 magnetic insulators, beside four in which it gave no value or didn't finish, the electronic permittivity was typically 6% from the measured one, and no crystal's mean error was much over 10%, except in two compounds of Eu, whose values were 20 and 51% too high."}, "notes": ["The indices and the reflectance, at normal incidence, hold well below the gap and above the vibrations, and the polarisability is by Clausius and Mossotti's relation. A single permittivity is a mean over directions, and the single index and the reflectance follow from the mean electronic permittivity. The principal indices are listed lowest first, and the birefringence is their spread.", "Tensors have x along a and y in the plane of a and b, and a Born tensor is that of the atom at its site's listed position, with a row for each direction of the field. An element's sites are numbered in the structure's order.", "The structure's stability wasn't tested in HSE06.", "The remaining notes are on the crystal's structure and ground state.", "In our tests on oxides, the gap in r²SCAN with a U missed measured ones by 0.5 eV on average, and was about as often too wide as too narrow.", "r²SCAN+U can choose the wrong magnetic order, or give one to a crystal that really has none."], "caution": "Some of these results are doubtful; see the notes after them.", "values": {"electronic_permittivity": 5.74, "refractive_index": 2.4, "principal_refractive_indices": [2.26, 2.367, 2.553], "birefringence": 0.293, "reflectance_below_the_gap": 0.169, "electronic_polarisability_Å3_per_formula_unit": 7.36, "electronic_permittivity_tensor": [[6.34, -0.15, -0.42], [-0.15, 5.63, 0.07], [-0.42, 0.07, 5.26]], "born_charges_e": [{"site": "Co", "mean": 2.47, "tensor": [[2.39, -0.17, -0.15], [-0.09, 2.14, 0.01], [0.06, 0, 2.87]]}, {"site": "V", "mean": 4.9, "tensor": [[6.06, -0.15, -0.59], [-0.12, 5.06, 0.15], [-0.85, 0.17, 3.57]]}, {"site": "O1", "mean": -2.49, "tensor": [[-3.53, 0.64, 1.02], [0.68, -1.92, 0.13], [1.0, 0.15, -2.03]]}, {"site": "O2", "mean": -2.37, "tensor": [[-2.02, 0.33, -0.7], [0.2, -2.99, 0.29], [-0.63, 0.23, -2.1]]}, {"site": "O3", "mean": -2.5, "tensor": [[-2.9, -0.65, 0.42], [-0.67, -2.28, -0.57], [0.42, -0.55, -2.31]]}]}, "structure": {"cell": {"a": 4.921, "b": 5.04, "c": 5.415, "alpha": 62.44, "beta": 89.76, "gamma": 61.56}, "sites": [["Co", "2i", 0.15, 0.2125, 0.4296], ["V", "2i", 0.3553, 0.7841, 0.0524], ["O", "2i", 0.0739, 0.711, 0.2341], ["O", "2i", 0.2696, 0.6686, 0.7652], ["O", "2i", 0.4647, 0.9857, 0.2386]], "relaxed_in": "r²SCAN+U (U = 2.3 eV on Co and 1 eV on V)", "starting_structure": "a calculated one from the Materials Project"}, "ground_state": {"method": "r²SCAN+U", "program": "dft", "energy_above_hull_meV_per_atom": 15, "magnetic_order": "antiferromagnetic"}, "notes_on_the_results": {"notes": ["Where the gap without exact exchange is narrow or closed, as it is here, HSE06's electronic permittivity can be far off."]}, "run_times": {"this_property": ["HSE06 single point (20 atoms, 48 k-points, spin-polarised): 16 min on 16 vCPUs (Intel Xeon).", "HSE06 DFPT permittivity and Born charges with their ground state (20 atoms, 48 k-points, further k-points of its own for the field's response, spin-polarised): 8.2 min on 32 vCPUs (AMD EPYC).", "Together these used 8.6 vCPU-hours."]}}